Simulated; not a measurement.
{"what": "the Si 2p and O 1s XPS lines at a defect", "defect": "a vacancy of O", "place": "1.3 Å into the amorphous SiO₂ from interface 4, the lower (001) face of Si under SiO₂", "stack": "HfO₂/SiO₂ on Si(001)", "series": ["XPS lines: the O vacancy in a stack of HfO₂/SiO₂ on Si(001), by its depth at interface 4, the lower (001) face of Si under SiO₂"], "model": "The clean cell has 289 atoms and is 10.9 × 10.9 Å in the plane. It repeats 16 Å of Si, 6 Å of amorphous SiO₂, 10 Å of amorphous HfO₂ and 6 Å of amorphous SiO₂, with no vacuum. The cell is a periodic stack of 16 Å of Si(001), at its own r²SCAN lattice in the plane, and 10 Å of amorphous HfO₂, of about 9.5 g/cm³, with 6 Å of amorphous SiO₂ between them on each side. The channel's two faces have 24 Si–O and 4 Si–H bonds, and 2 Si–Si between their own atoms. The film has just enough oxygen to close every shell. The learned potentials NEP89 and PET-MAD melted the film and cooled it over about 160 ps, with restraints that kept the faces' chosen bonds, the layers and a small dipole, and kept it from crystallising. It was chosen from several such quenches for a clean gap and a weak field in the channel, in r²SCAN. r²SCAN made and undid 24 defects in it, to let it settle, and relaxed its atoms and its period. A real interface has many local structures, and this is only one model.", "method": "XPS binding energies by ΔSCF in VASP 6.6.1, with plane waves to 420 eV and PAW potentials, in the screened hybrid HSE06, the meta-GGA r²SCAN and the GGA PBEsol, each self-consistent. A binding energy is the total energy with one core electron taken from one atom, less the ground state's, with the atoms held. The valence electrons relax about the hole. The hole is spherical and has no spin, and the other core electrons are frozen, so there are no multiplets, spin–orbit splittings, satellites or widths. The structures were relaxed beforehand in our DFT code's HSE06. The runs have the one k-point (¼, ¼, ¼). The electron leaves the cell, and the hole's periodic images are removed by this study's own solution of Komsa and Pasquarello's model, with the layers' calculated optical permittivities. That leaves a lone hole at its nearest interface, with the thick layer on each side going on for ever, and with any layer of under 8.5 Å between them as it is. No layer has free carriers. The defect has the lowest form that a search found near its site, from starts that were built by rule or proposed by learned potentials. It's named as it was built, and its bonds show what it became. Only a few of the added and near atoms have a hole. Most near ones were picked for a bond to an added atom or for the largest change of their potential in our DFT code, so they aren't typical. Each charge has the spin that a search for lower electronic states found in our DFT code, and keeps it with the hole. Of the charges that stayed at the defect, those given are up to three that HSE06 has lowest as the Fermi level crosses the gap of Si, with the one at its top, and the neutral one of a bare O vacancy. None under −4 was tried, and those over +4 only for some impurities and added protons. The defect's own images are removed by that model too, with static permittivities, and its cell is lined up with the clean stack at the far atoms. The PAW files are H, Hf_sv_GW, O and Si_GW. VASP's warning from BRMIX comes once, as a charged cell's run starts from neutral atoms' densities, and is harmless there. Where mixing didn't settle, a run went on by direct minimisation, and any error from FEXCP is that first try's.", "known_errors": "Against measurements, this study's HSE06 values (r²SCAN's at metals) were off on average by 0.32 eV (28.4%) in 55 shifts of atoms at interfaces or defects (with the right sign in 50 of the 51 of 0.3 eV or more), 0.33 eV (12.1%) in 16 shifts between layers (with the right sign in 16 of the 16 of 0.3 eV or more) and 0.42 eV (42% of a typical shift of 1 eV) in 38 lines counted from another element's or from a metal's Fermi level. Our marks are 25% with nine right signs in ten for each of the first two groups, and 0.5 eV for the third. By those, the first misses. Without GeO₂'s values, whose miss led us to change Ge's PAW file, the first group was 0.29 eV (26.6%) off, and the first misses. 49 more measured values have no calculated one. A measured peak's assignment to a bonding is itself often inferred, and some were measured on another shell, as Ga's and Ge's 3d. Of the shifts in the first two groups, Si's 36 were 0.20 eV (10.8%) off; O's 12 were 0.50 eV (32.1%) off. As a test of the frozen core, HSE06's shifts between gas molecules were set against all-electron ΔSCF in PySCF: Si 2p was, on average over 5 shifts, 0.26 eV (12%) too large; O 1s was, on average over 15 shifts, 0.02 eV (1%) off. In r²SCAN, a cell of twice the area moved six shifts in three clean stacks by up to 0.04 eV (4% of a shift of 1 eV), and a 4 × 4 mesh of k-points by up to 0.01. A shift between two layers includes this model's interface dipole. Its error can only be judged from the band offsets, which have the functional's own error too. In our DFT code's HSE06 its barrier for holes from Si into amorphous SiO₂, as a mean over its interfaces, is 0.61 eV (14%) under the median of 4 laboratories' measurements. In our DFT code's HSE06 its barrier for holes from amorphous HfO₂ into amorphous SiO₂, as a mean over its interfaces, is 0.54 eV (53%) under the median of 2 laboratories' measurements. Over this study's defects the size checks average 0.02, 0.03 and 0.07 eV at charges 0, ±1 and ±2 (about 9, 3 and 6% of the initial-state changes), though far-reaching forms have none. At ±3 and ±4, where few have one, the correction for the defect's images averages 0.4 eV (25%). No higher charge has one, so those are the least sure. ", "notes": ["A hole and its periodic images can pull an empty level under the filled ones, and the lowest state then has electrons in that level, which sudden photoemission need not put there. Where that happened or was likely, or the run didn't settle, the value is instead that of the state which direct minimisation reaches from the ground state's orbitals, with no empty bands, of which VASP warns. That is so in PBEsol for O212 in the clean stack and O142 in the clean stack, and in r²SCAN and PBEsol for O247 in the clean stack."], "conventions": "A shift is positive where the binding energy is higher, and counts from a layer's mean line in the clean stack: Si 2p from that of the Si and O 1s from that of the amorphous SiO₂ between interfaces 1 and 2. A mean line is that of the layer's regular inner atoms, with their mean initial state and the mean screening of up to three of them. A shift's initial-state part is that of the core's Kohn–Sham level in the ground state, and its final-state part is the rest, which comes from how the hole is screened. Each binding energy is calculated as a difference from the same line in a gas, and put on an absolute scale by the measured Si 2p at 107.3 eV in SiH₄ (as given in Ozaki, arXiv:1607.05544, 2016) and O 1s at 539.9 eV in H₂O (as given in Huang, J. Chem. Theory Comput., 20, 7990, 2024). A shift uses no measured value. The valence edge of Si is its bulk's, at the layer's middle in the clean stack, in each functional's own bands, and a crystal's includes spin–orbit coupling. Its distance from this cell's last filled level is our DFT code's, with r²SCAN's for PBEsol. A measurement from the Fermi level is higher by that level's height over the edge. An IAO charge is an atom's charge in our DFT code's intrinsic atomic orbitals, in HSE06, without the hole. Atoms keep their numbers in the clean stack. A depth counts from the plane that divides two layers, which an interface's own atoms can lie on either side of. Interface 1 is the upper (001) face of Si under SiO₂. Interface 2 is the first interface of SiO₂ with HfO₂. Interface 3 is the second interface of SiO₂ with HfO₂. Interface 4 is the lower (001) face of Si under SiO₂. Added atoms follow the last. A change is an atom's binding energy with the defect, less its own in the clean stack. Places in Å count from the defect's centre, with z across the layers. A size check is what a cell of twice the area, relaxed again, would add to a line's initial-state part, going by the potential at that atom in our DFT code's HSE06. The values don't include it.", "mean_lines_of_the_clean_stack": [{"line": "Si 2p", "layer": "Si", "inner_atoms": 64, "of_which_a_hole_counts_in_the_mean": 1, "shift_eV": "the zero", "Si 2p binding energy from the valence edge of Si, eV": {"HSE06": 99.13, "r²SCAN": 99.28, "PBEsol": 99.59}, "standard_deviation_of_their_initial_state_shifts_in_PBEsol_eV": 0.07, "slope_of_the_layer's_initial_state_shifts_along_z_in_PBEsol_eV_per_nm": 0.03, "part of the line that is screening by the other layers, in the continuum model, eV": 0.02}, {"line": "Si 2p", "layer": "amorphous SiO₂ between interfaces 1 and 2", "inner_atoms": 9, "of_which_a_hole_counts_in_the_mean": 3, "shift_eV": {"HSE06": 3.74, "r²SCAN": 3.83, "PBEsol": 3.45}, "Si 2p binding energy from the valence edge of Si, eV": {"HSE06": 102.87, "r²SCAN": 103.11, "PBEsol": 103.04}, "standard_deviation_of_their_initial_state_shifts_in_PBEsol_eV": 0.21, "slope_of_the_layer's_initial_state_shifts_along_z_in_PBEsol_eV_per_nm": -0.34, "part of the line that is screening by the other layers, in the continuum model, eV": -0.54}, {"line": "O 1s", "layer": "amorphous SiO₂ between interfaces 1 and 2", "inner_atoms": 14, "of_which_a_hole_counts_in_the_mean": 3, "shift_eV": "the zero", "O 1s binding energy from the valence edge of Si, eV": {"HSE06": 531.96, "r²SCAN": 532.28, "PBEsol": 532.44}, "standard_deviation_of_their_initial_state_shifts_in_PBEsol_eV": 0.16, "slope_of_the_layer's_initial_state_shifts_along_z_in_PBEsol_eV_per_nm": -0.34, "part of the line that is screening by the other layers, in the continuum model, eV": -0.54}, {"line": "O 1s", "layer": "amorphous HfO₂", "inner_atoms": 27, "of_which_a_hole_counts_in_the_mean": 3, "shift_eV": {"HSE06": -1.33, "r²SCAN": -1.4, "PBEsol": -1.32}, "O 1s binding energy from the valence edge of Si, eV": {"HSE06": 530.63, "r²SCAN": 530.88, "PBEsol": 531.12}, "standard_deviation_of_their_initial_state_shifts_in_PBEsol_eV": 0.23, "slope_of_the_layer's_initial_state_shifts_along_z_in_PBEsol_eV_per_nm": 0.02, "part of the line that is screening by the other layers, in the continuum model, eV": 0.01}, {"line": "Si 2p", "layer": "amorphous SiO₂ between interfaces 3 and 4", "inner_atoms": 8, "of_which_a_hole_counts_in_the_mean": 3, "shift_eV": {"HSE06": 3.92, "r²SCAN": 4.01, "PBEsol": 3.61}, "Si 2p binding energy from the valence edge of Si, eV": {"HSE06": 103.06, "r²SCAN": 103.29, "PBEsol": 103.2}, "standard_deviation_of_their_initial_state_shifts_in_PBEsol_eV": 0.54, "slope_of_the_layer's_initial_state_shifts_along_z_in_PBEsol_eV_per_nm": -0.11, "part of the line that is screening by the other layers, in the continuum model, eV": -0.56}, {"line": "O 1s", "layer": "amorphous SiO₂ between interfaces 3 and 4", "inner_atoms": 16, "of_which_a_hole_counts_in_the_mean": 3, "shift_eV": {"HSE06": 0.06, "r²SCAN": 0.05, "PBEsol": 0.03}, "O 1s binding energy from the valence edge of Si, eV": {"HSE06": 532.02, "r²SCAN": 532.33, "PBEsol": 532.47}, "standard_deviation_of_their_initial_state_shifts_in_PBEsol_eV": 0.33, "slope_of_the_layer's_initial_state_shifts_along_z_in_PBEsol_eV_per_nm": -0.11, "part of the line that is screening by the other layers, in the continuum model, eV": -0.53}], "the_same_atoms_in_the_clean_stack": [{"atom": "Si2", "place": "0.3 Å into the Si from interface 4", "bonds_angstrom": {"O109": 1.632, "O112": 1.664, "Si12": 2.376, "Si13": 2.388}, "iao_charge": 1.06, "Si 2p shift, eV": {"HSE06": 1.99, "r²SCAN": 2.02, "PBEsol": 1.8}, "parts_of_PBEsol's_shift_eV": {"initial_state": 1.18, "final_state": 0.62}}, {"atom": "Si228", "place": "2.5 Å into the amorphous SiO₂ from interface 4", "bonds_angstrom": {"O112": 1.631, "O152": 1.642, "O209": 1.644, "O194": 1.645}, "iao_charge": 1.82, "Si 2p shift, eV": {"HSE06": 4.35, "r²SCAN": 4.43, "PBEsol": 4.0}, "parts_of_PBEsol's_shift_eV": {"initial_state": 2.1, "final_state": 1.9}}, {"atom": "O209", "place": "1.7 Å into the amorphous SiO₂ from interface 3", "bonds_angstrom": {"Si181": 1.629, "Si228": 1.644}, "bond_angles_degrees": [124], "iao_charge": -0.91, "O 1s shift, eV": {"HSE06": 0.32, "r²SCAN": 0.29, "PBEsol": 0.26}, "parts_of_PBEsol's_shift_eV": {"initial_state": 0.35, "final_state": -0.09}}], "with_the_defect": [{"charge": "0", "net_spin_moment_mu_B": 0, "Fermi levels at which our DFT code's HSE06 has it lowest of the charges that stayed at the defect, in eV over the valence edge of Si where that layer comes nearest, in a gap of 1.13 eV": [0.0, 1.13], "place": "1.3 Å into the amorphous SiO₂ from interface 4", "new_bonds_angstrom": {"Si2–Si228": 2.56}, "atoms_with_a_hole": [{"atom": "Si2", "which": "1.5 Å from the defect's centre", "place": "0.1 Å into the Si from interface 4", "bonds_angstrom": {"O109": 1.642, "Si13": 2.434, "Si12": 2.437, "Si228": 2.562}, "iao_charge": 0.53, "Si 2p shift, eV": {"HSE06": 1.44, "r²SCAN": 1.42, "PBEsol": 1.27}, "parts_of_PBEsol's_shift_eV": {"initial_state": 1.04, "final_state": 0.23}, "change_eV": {"HSE06": -0.55, "r²SCAN": -0.6, "PBEsol": -0.54}, "parts_of_PBEsol's_change_eV": {"initial_state": -0.14, "final_state": -0.4}, "size_check_eV": 0.01}, {"atom": "Si228", "which": "1.5 Å from the defect's centre", "place": "2.4 Å into the amorphous SiO₂ from interface 4", "bonds_angstrom": {"O152": 1.658, "O194": 1.663, "O209": 1.675, "Si2": 2.562}, "iao_charge": 1.41, "Si 2p shift, eV": {"HSE06": 3.27, "r²SCAN": 3.29, "PBEsol": 2.93}, "parts_of_PBEsol's_shift_eV": {"initial_state": 2.07, "final_state": 0.86}, "change_eV": {"HSE06": -1.08, "r²SCAN": -1.14, "PBEsol": -1.07}, "parts_of_PBEsol's_change_eV": {"initial_state": -0.03, "final_state": -1.04}, "size_check_eV": 0.01}, {"atom": "O209", "which": "2.7 Å from the defect's centre", "place": "1.8 Å into the amorphous SiO₂ from interface 3", "bonds_angstrom": {"Si181": 1.636, "Si228": 1.675}, "bond_angles_degrees": [126], "iao_charge": -0.89, "O 1s shift, eV": {"HSE06": -0.11, "r²SCAN": -0.15, "PBEsol": -0.18}, "parts_of_PBEsol's_shift_eV": {"initial_state": 0.28, "final_state": -0.46}, "change_eV": {"HSE06": -0.43, "r²SCAN": -0.44, "PBEsol": -0.44}, "parts_of_PBEsol's_change_eV": {"initial_state": -0.08, "final_state": -0.36}, "size_check_eV": 0.0}], "near_atoms_angstrom": {"Si2": [-0.32, -0.37, 1.39], "Si228": [-0.35, -0.95, -1.11], "O152": [0.79, -2.16, -1.02], "O109": [-1.53, -1.48, 1.46], "O194": [-1.98, -1.23, -1.24], "O209": [-0.03, -0.45, -2.67], "O117": [2.41, 2.2, 0.36], "O113": [-2.56, 2.11, 0.26], "O223": [1.73, 2.08, -2.09], "Si12": [-1.28, 1.26, 2.93], "Si13": [1.3, -1.37, 2.89], "Si185": [2.39, -2.53, -1.04], "O161": [3.36, -1.26, -1.35], "Si257": [3.04, 2.29, -1.14], "O157": [-3.01, 1.45, -2.21], "Si3": [-2.33, 2.89, 1.67], "Si1": [-2.79, -2.47, 1.73]}, "PBEsol's initial-state changes of the near atoms' lines, with no hole, eV": {"Si2 2p": -0.14, "Si228 2p": -0.03, "O152 1s": 0.05, "O109 1s": 0.0, "O194 1s": -0.02, "O209 1s": -0.08, "O117 1s": 0.07, "O113 1s": 0.02, "O223 1s": 0.04, "Si12 2p": 0.13, "Si13 2p": 0.11, "Si185 2p": -0.02, "O161 1s": 0.01, "Si257 2p": 0.03, "O157 1s": -0.02, "Si3 2p": -0.03, "Si1 2p": -0.05}}], "agreement_of_the_functionals_on_the_changes": {"margin": 0.1, "all methods": {"on_each_atom's_sign": {"agree": 3, "disagree": 0}, "on_each_pair's_order": {"agree": 2, "disagree": 0, "too_close_to_tell": 1}}, "r²SCAN against HSE06": {"on_each_atom's_sign": {"agree": 3, "disagree": 0}, "on_each_pair's_order": {"agree": 3, "disagree": 0}, "mean_difference": -0.04, "mean_absolute_difference_as_percent_of_the_mean_size": 5.8, "mean_absolute_difference_in_changes_between_atoms_as_percent_of_their_mean_size": 7.7}, "PBEsol against HSE06": {"on_each_atom's_sign": {"agree": 3, "disagree": 0}, "on_each_pair's_order": {"agree": 2, "disagree": 0, "too_close_to_tell": 1}, "mean_difference": 0.00333, "mean_absolute_difference_as_percent_of_the_mean_size": 1.5, "mean_absolute_difference_in_changes_between_atoms_as_percent_of_their_mean_size": 3.1}}, "median minutes for one hole on 32 CPUs, with each functional starting from the last one's orbitals": {"PBEsol": 8.8, "r²SCAN": 9.8, "HSE06": 67.1}, "run_times": ["single points of the ground state in VASP, in PBEsol, then r²SCAN, then HSE06, 2 runs (288 to 289 atoms): 4,822 to 5,053 s each on 32 vCPUs (AMD EPYC).", "single points with a core hole in VASP, in PBEsol, then r²SCAN, then HSE06, 21 runs (288 to 289 atoms): 3,319 to 15,198 s each on 32 vCPUs (AMD EPYC, Intel Xeon).", "single points with a core hole and no empty bands in VASP, from PBEsol's ground state, in PBEsol, 2 runs (289 atoms): 445 to 463 s each on 32 vCPUs (AMD EPYC).", "single points with a core hole and no empty bands in VASP, from PBEsol's ground state, in PBEsol, then r²SCAN (289 atoms): 1,082 s on 32 vCPUs (AMD EPYC)."]}